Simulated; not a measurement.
{"formula": "Cr3Ni12Zn", "space_group": "P4/mmm", "property": "magnetic ground state among collinear orders", "method": {"name": "r²SCAN", "program": "dft", "known_error": "On metals of V to Ni other than oxides and halides in our tests, it told rightly whether a magnet has a net moment or is an antiferromagnet in 82 of 96, made strong magnets' net moments 14% too large on average, and gave moments to 13 of 22 that have no magnetic order. Its competing phases and elements may have used any of our builds. Put on one zero, their energies agreed within 0.13 meV per atom in nine of ten, but about one magnetic run in fifty ended in another state."}, "notes": ["The moments are spins alone, and a site's is that within a sphere whose radius is about 0.4 of its atom's shortest bond.", "A label such as Cr1 counts that element's sites, in the structure's order.", "The polarisation is averaged over about 0.1 eV.", "Moments that are too large can reverse the polarisation's sign, as they do in iron.", "r²SCAN puts the magnetic metals Cr, Fe and Co too low in energy beside many of their compounds, so one that has been made can seem unstable, most of all where that element is among its competing phases.", "In our tests r²SCAN made most magnetic metals' net moments too large, a few by over half. A weak moment can be several times too large, and even a large one may not be real."], "caution": "Some of these results are doubtful; see the notes after them.", "values": {"magnetic_order": "ferrimagnetic", "kind_of_order_is_decided_in_this_method": true, "net_moment_μB_per_formula_unit": 4.99, "magnetisation_T": 0.33, "site_moments_μB": {"Cr1": 2.65, "Cr2": 2.44, "Ni1": -0.18, "Ni2": -0.56, "Ni3": -0.15, "Ni4": -0.18, "Ni5": -0.39}, "spin_polarisation_at_fermi_level_percent": 87, "list_of_orders": [{"order": "parallel spins on Cr1 and Cr2 with Ni2 and Ni5 opposed", "energy_meV_per_magnetic_atom": -22}, {"order": "spins opposed in none of the Cr1–Cr1 pairs at 3.52 Å, none of the Cr1–Cr2 pairs at 3.54 Å and all of the Cr2–Cr2 pairs at 7.02 Å", "energy_meV_per_magnetic_atom": -11.7}, {"order": "parallel spins", "energy_meV_per_magnetic_atom": 0}, {"order": "spins opposed in all of the Cr1–Cr1 pairs at 3.52 Å, all of the Cr1–Cr2 pairs at 3.54 Å and all of the Cr2–Cr2 pairs at 7.02 Å", "energy_meV_per_magnetic_atom": 1.4}]}, "structure": {"cell": {"a": 3.526, "c": 14.116}, "sites": [["Cr", "1a", 0, 0, 0], ["Cr", "2g", 0, 0, 0.2504], ["Ni", "1c", 0.5, 0.5, 0], ["Ni", "1d", 0.5, 0.5, 0.5], ["Ni", "2h", 0.5, 0.5, 0.2506], ["Ni", "4i", 0, 0.5, 0.1257], ["Ni", "4i", 0, 0.5, 0.3746], ["Zn", "1b", 0, 0, 0.5]], "relaxed_in": "r²SCAN", "starting_structure": "a calculated one from the Alexandria database"}, "ground_state": {"method": "r²SCAN", "program": "dft", "energy_above_hull_meV_per_atom": 15}, "notes_on_the_results": {"notes": ["By their coarse meshes of k-points, the list's energies can be several meV off.", "Spins are parallel out to 3.54 Å, and opposed in all of the Cr2–Ni2 pairs at 4.32 Å and in none of the Cr1–Cr1 pairs at 4.99 Å. That leaves out the Ni atoms with smaller moments.", "This is the lowest state found from 15 collinear starts. The list's distances and energies, per magnetic atom, are from rougher runs with fewer k-points, on the structure relaxed from parallel spins. With the full k-points, and relaxed only where that promised a gain, the best other state whose large spins aren't parallel lies 11.4 meV per magnetic atom higher. The list leaves out further states, from +1.7 up. The atoms that count as magnetic here are all of the Cr and 1/12 of the Ni."]}}